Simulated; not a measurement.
{"formula": "Ta3Mn2Fe", "space_group": "P4/mmm", "property": "magnetic ground state among collinear orders", "method": {"name": "r²SCAN", "program": "dft", "known_error": "On metals of V to Ni other than oxides and halides in our tests, it told rightly whether a magnet has a net moment or is an antiferromagnet in 82 of 96, made strong magnets' net moments 14% too large on average, and gave moments to 13 of 22 that have no magnetic order. Its competing phases and elements may have used any of our builds. Put on one zero, their energies agreed within 0.13 meV per atom in nine of ten, but about one magnetic run in fifty ended in another state."}, "notes": ["The moments are spins alone, and a site's is that within a sphere whose radius is about 0.4 of its atom's shortest bond.", "A label such as Ta2 counts that element's sites, in the structure's order.", "The values with spin–orbit coupling rest on a further run, with no atom moved and the spins started along c. All the others leave it out.", "The polarisation is averaged over about 0.1 eV.", "Moments that are too large can reverse the polarisation's sign, as they do in iron.", "r²SCAN puts the magnetic metals Cr, Fe and Co too low in energy beside many of their compounds, so one that has been made can seem unstable, most of all where that element is among its competing phases.", "In our tests r²SCAN made most magnetic metals' net moments too large, a few by over half. A weak moment can be several times too large, and even a large one may not be real."], "caution": "Some of these results are doubtful; see the notes after them.", "values": {"magnetic_order": "ferromagnetic", "kind_of_order_is_decided_in_this_method": false, "net_moment_μB_per_formula_unit": 0.82, "magnetisation_T": 0.11, "site_moments_μB": {"Ta2": -0.12, "Mn": -0.07, "Fe": 1.45}, "spin_polarisation_at_fermi_level_percent": 63, "with_spin_orbit": {"sizes_of_spin_moments_μB": {"Fe": 1.46}, "net_spin_moment_μB_per_formula_unit": 0.81}, "without_it_on_the_same_k_points": {"sizes_of_spin_moments_μB": {"Fe": 1.46}, "net_spin_moment_μB_per_formula_unit": 0.83}, "list_of_orders": [{"order": "parallel spins", "energy_meV_per_magnetic_atom": 0}, {"order": "spins opposed in none of the Fe–Fe pairs at 3.05 Å, none at 4.32 Å and all at 9.13 Å", "energy_meV_per_magnetic_atom": 1.5}, {"order": "spins opposed in half of the Fe–Fe pairs at 3.05 Å, all at 4.32 Å and none at 9.13 Å", "energy_meV_per_magnetic_atom": 31}, {"order": "spins opposed in half of the Fe–Fe pairs at 3.05 Å, all at 4.32 Å and all at 9.13 Å", "energy_meV_per_magnetic_atom": 38}, {"order": "spins opposed in all of the Fe–Fe pairs at 3.05 Å, none at 4.32 Å and none at 9.13 Å", "energy_meV_per_magnetic_atom": 80}]}, "structure": {"cell": {"a": 3.053, "c": 9.123}, "sites": [["Ta", "1a", 0, 0, 0], ["Ta", "2g", 0, 0, 0.3325], ["Mn", "2h", 0.5, 0.5, 0.1671], ["Fe", "1d", 0.5, 0.5, 0.5]], "relaxed_in": "r²SCAN", "starting_structure": "a calculated one from the Alexandria database"}, "ground_state": {"method": "r²SCAN", "program": "dft", "energy_above_hull_meV_per_atom": 26}, "notes_on_the_results": {"notes": ["By their coarse meshes of k-points, the list's energies can be several meV off.", "The magnetic order is undecided, since the lowest states are too close to rank with confidence. One of them has opposed spins and no net moment, and the values are for another.", "This is the lowest state found from 18 collinear starts. The list's distances and energies, per Fe, are from rougher runs with fewer k-points, on the structure relaxed from parallel spins. With the two compared states relaxed and with the full k-points, the best other state lies 1.8 meV per Fe higher. The list leaves out further states, from +39 up."]}}